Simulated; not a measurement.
{"formula": "RbMgScCl6", "space_group": "P-31c", "property": "relaxed structure and formation energy", "method": {"name": "r²SCAN+rVV10", "program": "dft"}, "notes": ["A learned potential took the relaxation's first steps, and DFT finished it. No distortion of lower symmetry was looked for, except any that an order of spins or orbitals brings, so the crystal may be unstable against one.", "The hull is built from a list of measured and predicted phases of these elements, in the same method. Most of those were relaxed by a learned potential and then loosely by DFT, which in a few left the potential's cell as it was.", "In our tests the cohesive energies of 22 transition metals missed by 0.4 eV per atom on average, and a compound carries its elements' errors in proportion.", "The formation energy is relative to bcc Rb, hcp Mg, hcp Sc (ferromagnetic in r²SCAN+rVV10, unlike the real metal; the moments lower that metal by about 40 meV per Sc atom) and Cl₂ molecules.", "Our list of phases has no other structure of this formula, so none was compared.", "The gap of a halide in r²SCAN+rVV10 is typically 25 to 35% too narrow, by our tests."], "structure": {"cell": {"a": 6.474, "c": 14.372}, "sites": [["Rb", "2b", 0, 0, 0], ["Mg", "2c", "1/3", "2/3", 0.25], ["Sc", "2d", "2/3", "1/3", 0.25], ["Cl", "12i", 0.0008, 0.3717, 0.6507]], "relaxed_in": "r²SCAN+rVV10", "before_relaxation": {"source": "a calculated one from the Alexandria database", "space_group": "P-31c", "cell": {"a": 6.582, "c": 14.716}, "sites": [["Rb", "2b", 0, 0, 0], ["Mg", "2c", "1/3", "2/3", 0.25], ["Sc", "2d", "2/3", "1/3", 0.25], ["Cl", "12i", 0.0019, 0.3776, 0.652]]}}, "values": {"formation_energy_eV_per_atom": -2.393, "energy_above_hull_meV_per_atom": 15, "cohesive_energy_eV_per_atom": 4.03, "band_gap_eV": 4.61, "gap_is_direct": false, "least_direct_gap_eV": 4.64, "density_g_per_cm3": 2.34, "volume_Å3_per_atom": 28.98, "magnetic_order": "none", "dimensions_of_bonding": 3, "is_polar": false, "nearest_neighbours_Å": {"Sc–Cl": 2.49, "Mg–Cl": 2.5, "Rb–Cl": 3.24}, "neighbours": {"Rb": "6 Cl at 3.24 Å [RbCl₆ octahedron, angles 80 to 100°]", "Mg": "6 Cl at 2.50 Å [MgCl₆ octahedron, angles 83 to 97°]", "Sc": "6 Cl at 2.49 Å [ScCl₆ octahedron, angles 83 to 97°]", "Cl": "1 Sc at 2.49 Å, 1 Mg at 2.50 Å and 1 Rb at 3.24 Å"}, "shortest_distances_of_other_pairs_Å": {"Mg–Sc": 3.74}, "lowest_mixture_of_other_formulas": [{"formula": "Rb3Sc2Cl9", "space_group": "R-3c", "share_of_atoms": 0.518, "formation_energy_eV_per_atom": -2.495, "structure_is_by_analogy": true}, {"formula": "MgCl2", "space_group": "R-3m", "share_of_atoms": 0.333, "formation_energy_eV_per_atom": -2.229, "structure_is_from": "the Materials Project"}, {"formula": "ScCl3", "space_group": "R-3", "share_of_atoms": 0.148, "formation_energy_eV_per_atom": -2.51, "structure_is_from": "the Materials Project"}], "energy_above_that_mixture_meV_per_atom": 15}, "notes_on_the_results": {"notes": ["Through its 6 Cl, Mg shares edges with 3 Sc. Through its 6 Cl, Sc shares edges with 3 Mg. That count leaves out Rb.", "The relaxed crystal is itself among the listed phases, one from Alexandria.", "No moments survive from a start with parallel spins.", "The band gap is indirect, from M to Γ. The least direct gap lies at Γ."], "on_the_method": {"known_error": "On compounds with a large volume per atom in our tests, it missed measured formation enthalpies by 0.06 eV per atom and volumes by 1.7% on average. Its competing phases and elements may have used any of our builds. Put on one zero, their energies agreed within 0.13 meV per atom in nine of ten, but about one magnetic run in fifty ended in another state."}}, "run_times": {"relaxation_and_ground_state": ["The learned potential PET-MAD, first guess at the structure, which DFT may not use (18 atoms): 11 s on 4 vCPUs (Intel Xeon).", "r²SCAN+rVV10 single point (18 atoms, 32 k-points, spin-polarised): 18 s on 4 vCPUs (AMD EPYC).", "r²SCAN+rVV10 single point (18 atoms, 108 k-points): 7 s on 16 vCPUs (AMD EPYC).", "r²SCAN+rVV10 relaxation (18 atoms, 32 k-points, 6 steps): 11 s on 16 vCPUs (AMD EPYC).", "r²SCAN+rVV10 single point with band energies, 3 runs (18 atoms, 32 k-points): from 9 s (bands at 12 k-points) to 16 s (bands at 38 k-points) on 16 vCPUs, summing to 35 s.", "Together these used 16 vCPU-minutes."]}}